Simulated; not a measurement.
{"formula": "BaZn2P2", "space_group": "Pnma", "property": "band gap under pressure", "method": {"name": "r²SCAN, from cells of slightly less and more volume with the shape and atoms relaxed, at 0 K", "program": "dft", "known_error": "In our tests of r²SCAN on nine mostly stiff crystals without moments, the gap's dE/d ln V was on average 1.0 eV from the measured one and its dE/dP 7 meV per GPa, though a soft crystal's error per GPa can be many times that."}, "caution": "The crystal's structure or ground state is in some doubt; see the notes after the results.", "values": {"gap_slope_with_pressure_meV_per_GPa": -37.4, "gap_slope_with_log_volume_eV": 2.51, "least_direct_gap_slope_with_log_volume_eV": 2.51, "hydrostatic_bulk_modulus_GPa": 67.0}, "structure": {"cell": {"a": 9.752, "b": 4.117, "c": 10.551}, "sites": [["Ba", "4c", 0.2469, 0.25, 0.1724], ["Zn", "4c", 0.0471, 0.25, 0.8828], ["Zn", "4c", 0.0996, 0.25, 0.4483], ["P", "4c", 0.3511, 0.25, 0.4587], ["P", "4c", 0.4799, 0.25, 0.8418]], "relaxed_in": "r²SCAN", "starting_structure": "a calculated one from the Open Quantum Materials Database"}, "ground_state": {"method": "r²SCAN", "program": "dft", "energy_above_hull_meV_per_atom": 0, "band_gap_eV": 0.62, "magnetic_order": "none"}, "notes_on_the_results": {"notes": ["With 2% less and more volume (steps of 0.02 in ln V), and the shape and atoms relaxed, the pressure changes by +1.40 and −1.28 GPa, which is a bulk modulus of 67.0 GPa. Each 1% of volume changes a by 0.42%, b by 0.31% and c by 0.27%.", "The r²SCAN gap changes by −51 meV when squeezed and by +49 meV when stretched, so dE/d ln V is 2.51 eV and dE/dP is −37.4 meV per GPa.", "The gap stays direct, so the least direct gap has nearly the same slope.", "The remaining notes are on the crystal's structure and ground state.", "Only estimates put some other structures of this formula higher, so one may still be lower. They rest partly on a stored DFT result in the DFT code's r²SCAN+rVV10, shifted by a fit to the scale of the DFT code's r²SCAN, and partly on a structure that a learned potential relaxed, and DFT didn't.", "At its size, the gap in r²SCAN is typically 20 to 40% too narrow, by our tests, and can be under half the real one."]}, "run_times": {"this_property": ["r²SCAN relaxation in a fixed cell, 6 runs (20 atoms, 96 k-points): from 8 s (1 step) to 20 s (4 steps) on 16 vCPUs (AMD EPYC), summing to 93 s.", "r²SCAN single point with band energies, 3 runs (20 atoms, 72 k-points, bands at 24 k-points): 8 to 11 s each on 16 vCPUs (AMD EPYC), summing to 29 s.", "Together these used 33 vCPU-minutes."]}}